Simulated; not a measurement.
{"formula": "CdSn4(PO4)6", "space_group": "R-3", "property": "Mössbauer parameters", "of": {"nucleus": "119Sn"}, "method": {"name": "r²SCAN", "program": "dft", "known_error": "In our tests its isomer shifts missed 27 measured ones by 0.12 mm/s on average, and its splittings were typically a quarter off, and too large for tin(II)."}, "notes": ["The parameters are for atoms at rest. Velocities are for the γ ray of 23.87 keV. The splitting has the sign of eQVzz, for the excited level's tabulated quadrupole moment Q of −132 mb (Stone, IAEA, INDC(NDS)-0833, 2021). A site's number counts its element's sites in the structure's order.", "The isomer shift is against CaSnO₃ or SnO₂, from the density at the nucleus by a straight line that is fitted to the measured shifts of 27 sites. How well it ranks similar crystals hasn't been tested.", "Spin–orbit coupling is left out, which can move the gradients at and beside Sn. In our tests it moved some heavy elements' by next to nothing, and Bi's in Bi₂Se₃ by over half.", "The remaining notes are on the crystal's structure and ground state.", "The gap in r²SCAN is typically 20 to 30% too narrow, by our tests."], "values": {"sites": {"Sn1": {"isomer_shift_mm_per_s": -0.27, "quadrupole_splitting_mm_per_s": 0.14, "Vzz_1e21_V_per_m2": -1.68, "asymmetry": 0, "Vzz_axis": "along c"}, "Sn2": {"isomer_shift_mm_per_s": -0.32, "quadrupole_splitting_mm_per_s": -0.13, "Vzz_1e21_V_per_m2": 1.52, "asymmetry": 0, "Vzz_axis": "along c"}}, "mean_isomer_shift_mm_per_s": -0.29}, "structure": {"cell": {"a": 8.454, "c": 22.446}, "sites": [["Cd", "3a", 0, 0, 0], ["Sn", "6c", 0, 0, 0.1467], ["Sn", "6c", 0, 0, 0.3538], ["P", "18f", 0.0049, 0.2908, 0.748], ["O", "18f", 0.0035, 0.2053, 0.808], ["O", "18f", 0.026, 0.1918, 0.0838], ["O", "18f", 0.081, 0.2249, 0.6981], ["O", "18f", 0.0796, 0.225, 0.4037]], "relaxed_in": "r²SCAN", "starting_structure": "a guess, made by putting other elements into another crystal's structure, and relaxing or resizing it with learned potentials"}, "ground_state": {"method": "r²SCAN", "program": "dft", "energy_above_hull_meV_per_atom": 0, "magnetic_order": "none"}, "notes_on_the_results": {"notes": ["By Löwdin's projections, Sn1's valence shell holds 0.75 s and 1.38 p electrons, of which the p orbital along the axis of Vzz holds 0.47 electrons, and the two across it 0.45 each on average; Sn2's valence shell holds 0.73 s and 1.37 p electrons, of which the p orbital along the axis of Vzz holds 0.45 electrons, and the two across it 0.46 each on average. These counts move charge from anions to cations, so they compare only between sites with like neighbours, and to about 0.03 electron. In our tests an imbalance of under 0.2 electron followed the gradient poorly. In a few test crystals an s electron was worth about +3.6 mm/s of shift, and a p electron −0.4."]}, "run_times": {"this_property": ["r²SCAN single point with electric field gradients (35 atoms, 98 k-points): 17 s on 16 vCPUs (Intel Xeon).", "r²SCAN single point (35 atoms, 98 k-points): 35 s on 16 vCPUs (Intel Xeon).", "Together these used 14 vCPU-minutes."]}}